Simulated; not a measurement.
{"formula": "Bi3In4S10", "space_group": "P-1", "property": "elastic stiffness", "method": {"name": "r²SCAN, from the stresses under strains of about 1% with the atoms relaxed, at 0 K", "program": "dft", "known_error": "In our tests of r²SCAN on semiconductors and insulators without moments, the bulk modulus was typically 6% from the measured one (167 crystals), and the shear modulus 4%, mostly too high (57)."}, "notes": ["The constants are the independent ones, in Voigt's notation, with x along a and y in the plane of a and b.", "The first three moduli are a polycrystal's, as Hill's means of Reuss's and Voigt's bounds, and they give the sound speeds and the Debye temperature. The hydrostatic bulk modulus is a single crystal's, in the limit of zero pressure. The minimum conductivity is Cahill's estimate of what vibrations alone would carry in the same solid fully disordered, at high temperature, and isn't the crystal's.", "An elastically stable crystal can still have unstable vibrations.", "The values leave out spin–orbit coupling.", "The remaining notes are on the crystal's structure and ground state.", "Without spin–orbit coupling, the gap in r²SCAN of a compound of Pb, Bi or Po can be far wider than the real one, as it is in PbTe and Bi₂Te₃.", "With spin–orbit coupling a gap in r²SCAN is usually too narrow, so it needn't be nearer the real one than the gap without."], "caution": "The crystal's structure or ground state is in some doubt; see the notes after the results.", "values": {"bulk_modulus_GPa": 46.8, "shear_modulus_GPa": 23.4, "young_modulus_GPa": 60.1, "poisson_ratio": 0.29, "elastically_stable": true, "elastic_constants_GPa": {"C11": 105, "C12": 24.7, "C13": 30.3, "C22": 84.5, "C23": 30.0, "C33": 68.4, "C44": 23.0, "C55": 28.3, "C66": 18.1, "C14": 1.6, "C15": -0.1, "C16": -0.2, "C24": -9.1, "C25": 0.1, "C26": 0.0, "C34": 12.3, "C35": 0.1, "C36": -0.2, "C45": 0.0, "C46": 0.1, "C56": 2.2}, "density_g_per_cm3": 5.85, "hydrostatic_bulk_modulus_GPa": 46.2, "bulk_modulus_bounds_GPa": [46.2, 47.5], "shear_modulus_bounds_GPa": [21.4, 25.4], "universal_anisotropy_index": 0.97, "bulk_over_shear_modulus": 2.0, "young_moduli_along_x_y_z_GPa": [89.5, 60.4, 43.2], "linear_compressibilities_along_x_y_z_per_TPa": [5.16, 6.38, 10.1], "longitudinal_sound_speed_km_per_s": 3.65, "transverse_sound_speed_km_per_s": 2.0, "mean_sound_speed_km_per_s": 2.23, "debye_temperature_K": 232, "minimum_lattice_thermal_conductivity_W_per_m_K": 0.52}, "structure": {"cell": {"a": 7.705, "b": 11.677, "c": 17.923, "alpha": 82.18, "beta": 89.96, "gamma": 89.96}, "sites": [["Bi", "2i", 0.0764, 0.247, 0.1163], ["Bi", "2i", 0.1242, 0.4443, 0.8117], ["Bi", "2i", 0.1271, 0.3099, 0.3659], ["Bi", "2i", 0.3276, 0.751, 0.8837], ["Bi", "2i", 0.3748, 0.5397, 0.1894], ["Bi", "2i", 0.3763, 0.6893, 0.6342], ["In", "2i", 0.1254, 0.0892, 0.7618], ["In", "2i", 0.125, 0.4026, 0.5798], ["In", "2i", 0.1248, 0.957, 0.4153], ["In", "2i", 0.1286, 0.8754, 0.0598], ["In", "2i", 0.3745, 0.0435, 0.5842], ["In", "2i", 0.375, 0.5993, 0.4199], ["In", "2i", 0.3759, 0.9161, 0.2372], ["In", "2i", 0.3786, 0.1277, 0.9457], ["S", "2i", 0.1198, 0.2622, 0.9715], ["S", "2i", 0.1198, 0.4789, 0.1022], ["S", "2i", 0.1225, 0.0453, 0.2725], ["S", "2i", 0.1244, 0.6678, 0.7405], ["S", "2i", 0.1252, 0.1859, 0.6188], ["S", "2i", 0.125, 0.6173, 0.5235], ["S", "2i", 0.1253, 0.8974, 0.5603], ["S", "2i", 0.1249, 0.9797, 0.9133], ["S", "2i", 0.1261, 0.7807, 0.1971], ["S", "2i", 0.1268, 0.543, 0.3305], ["S", "2i", 0.3686, 0.5193, 0.8976], ["S", "2i", 0.3702, 0.7327, 0.0278], ["S", "2i", 0.3723, 0.9556, 0.7275], ["S", "2i", 0.3753, 0.1028, 0.4391], ["S", "2i", 0.3747, 0.2196, 0.8069], ["S", "2i", 0.3753, 0.3836, 0.4767], ["S", "2i", 0.3765, 0.0178, 0.0863], ["S", "2i", 0.3756, 0.3215, 0.257], ["S", "2i", 0.3763, 0.4563, 0.67], ["S", "2i", 0.3756, 0.8163, 0.3804]], "relaxed_in": "r²SCAN", "starting_structure": "a calculated one from the Materials Project"}, "ground_state": {"method": "r²SCAN", "program": "dft", "energy_above_hull_meV_per_atom": 9, "magnetic_order": "none"}, "notes_on_the_results": {"notes": ["The remaining notes are on the crystal's structure and ground state.", "The crystal's relaxation began in space group P1 with 68 atoms in the primitive cell, and ended within 0.03 Å of the higher symmetry of space group P-1.", "The ground state's band edges weren't searched for again with spin–orbit coupling, so its gap with that may be too wide."]}, "run_times": {"this_property": ["r²SCAN relaxation in a fixed cell for the elastic constants, 13 runs (68 atoms, 18 k-points): from 2.5 min (4 steps) to 9.0 min (6 steps) on 16 vCPUs, summing to 91 min."]}}